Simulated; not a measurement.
{"formula": "Ni4IrPd3", "space_group": "I4/mmm", "property": "plasma frequency and Fermi velocity", "method": {"name": "r²SCAN", "program": "The DFT code and BoltzTraP2 26.3.1", "known_error": "In our tests on 28 metals, its plasma frequencies missed the measured ones by 13% in the median and were mostly too high, most of all in the magnets Fe and FeSn, at 1.7 and 2.6 times the measured."}, "notes": ["BoltzTraP2 interpolated the bands from 3159 irreducible k-points. The sums over the Fermi surface are at 300 K, without spin–orbit coupling. The plasma frequency is Drude's, unscreened. All electrons are taken to have one mean free path λ, which isn't calculated. Correlations that make electrons heavier are left out.", "These are the figures of the magnetic order that is given, and can change much with that order.", "The remaining notes are on the crystal's structure and ground state.", "The magnetic orders were compared without spin–orbit coupling, which is strong on Ir, and can change which is lowest.", "r²SCAN can give a metal moments that are too large, or that the real one lacks, and can choose the wrong order."], "structure": {"cell": {"a": 3.824, "c": 14.068}, "sites": [["Ni", "8g", 0, 0.5, 0.1223], ["Ir", "2a", 0, 0, 0], ["Pd", "2b", 0, 0, 0.5], ["Pd", "4e", 0, 0, 0.2521]], "relaxed_in": "r²SCAN", "starting_structure": "a calculated one from the Alexandria database"}, "values": {"plasma_frequency_eV": 5.3, "rms_fermi_velocity_1e5_m_per_s": 3.9, "resistivity_times_mean_free_path_1e-16_ohm_m2": 8.89, "lowest_plasma_frequency_eV": 4.94, "highest_plasma_frequency_eV": 5.46, "resistivity_times_mean_free_path_along_best_axis_1e-16_ohm_m2": 7.99, "resistivity_times_mean_free_path_along_worst_axis_1e-16_ohm_m2": 11.4, "spin_polarisation_of_current_percent": 44}, "ground_state": {"method": "r²SCAN", "program": "dft", "energy_above_hull_meV_per_atom": 72, "magnetic_order": "ferromagnetic"}, "notes_on_the_results": {"notes": ["The plasma frequency is 5.46 eV in the ab plane and 4.94 along c, with a root mean square of 5.30.", "The resistivity times λ is 7.99 × 10⁻¹⁶ Ω m² in the ab plane and 11.4 along c, with a harmonic mean of 8.89.", "The mean plasma frequency is 4.50 eV for the majority spin and 2.79 eV for the minority spin, which add in squares. In these sums the two spins have 0.17 and 0.74 states per eV and atom, with root-mean-square velocities of 7.61 and 2.28 × 10⁵ m/s. With one relaxation time, the current's spin polarisation is 44%, in favour of the majority spin."]}, "run_times": {"this_property": ["r²SCAN single point with band energies, 18 runs (8 atoms, 972 k-points, spin-polarised): from 16 s (bands at 87 k-points) to 30 s (bands at 320 k-points) on 16 vCPUs (AMD EPYC), summing to 6.4 min.", "BoltzTraP2, band interpolation and Boltzmann transport, 5 runs (8 atoms, 21 bands): from 29 s (87 irreducible k-points) to 2.1 min (3,159 irreducible k-points) on 4 vCPUs (Intel Xeon), summing to 4.9 min.", "Together these used 2.0 vCPU-hours."]}}